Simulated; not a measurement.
{"formula": "SrUTaO6", "space_group": "P-31c", "property": "magnetic ordering temperature, exchange couplings and magnons", "method": {"name": "r²SCAN+U (U = 1 eV on uranium) fit to collinear orders' energies, with a classical Monte Carlo", "program": "The DFT code and UppASD 6.0.2", "known_error": "Our tests had too few crystals with such spins to give its error."}, "notes": ["These values belong to the calculated collinear order, which may well not be the real one, and another order would have others.", "The couplings are from the energies of collinear orders, with the relaxed crystal held. 10 runs were made, in cells of up to 36 atoms. The k-meshes have 16 to 48 points.", "The remaining notes are on the crystal's structure and ground state.", "The ground state's moments on uranium are the spins alone, without the orbital moments that spin–orbit coupling brings. The real moments on uranium, and their order, may be quite different, or they may vanish.", "In our tests on UO₂, CeO₂ and CeF₃, the gap in r²SCAN+U was about 1 to 3 eV too narrow (against the measured gaps in Chen and Kaltsoyannis, J. Phys. Chem. C 126, 11426, 2022; Lukens et al., Chemical Science, 2023; and Itoh et al., Journal of Luminescence, 2009).", "With spin–orbit coupling a gap in r²SCAN+U is usually too narrow, so it needn't be nearer the real one than the gap without.", "r²SCAN+U can choose the wrong magnetic order, or give one to a crystal that really has none."], "caution": "Some of these results are doubtful; see the notes after them.", "values": {"curie_temperature_K": null}, "structure": {"cell": {"a": 5.603, "c": 10.299}, "sites": [["Sr", "2b", 0, 0, 0], ["U", "2c", "1/3", "2/3", 0.25], ["Ta", "2d", "2/3", "1/3", 0.25], ["O", "12i", 0.0209, 0.3827, 0.6449]], "relaxed_in": "r²SCAN+U (U = 1 eV on uranium)", "starting_structure": "a calculated one from the Alexandria database"}, "ground_state": {"method": "r²SCAN+U", "program": "dft", "energy_above_hull_meV_per_atom": 48, "magnetic_order": "ferromagnetic", "kind_of_order_is_decided_in_this_method": false}, "notes_on_the_results": {"notes": ["Because of the f moments of U, none of the figures below is given as a value.", "They are fitted to E = −Σ J e·e over pairs of unit vectors, so a positive J favours parallel spins. There are 3 couplings, out to 8.3 Å, which take in those of longer bonds. The fit misses the energies by 0.00 meV per spin, where those energies span 0.07 meV per spin. The spins are U 1.0 μB, by the orders' net moments. Spin–orbit coupling is left out, and the functional describes the f moments of U badly, so what follows may be far from the truth.", "No coupling reaches 0.01 meV, so its spins are as good as free, and there are no values.", "The remaining notes are on the crystal's structure and ground state.", "The magnetic order is undecided, since the lowest states are too close to rank with confidence."]}, "run_times": {"this_property": ["r²SCAN+U single point, 2 runs (18 atoms, 48 k-points, spin-polarised): 55 to 88 s each on 4 vCPUs (Intel Xeon).", "r²SCAN+U single point, 8 runs (36 atoms, spin-polarised): from 22 s (32 k-points) to 68 s (16 k-points) on 16 vCPUs (Intel Xeon), summing to 6.0 min.", "Together these used 1.8 vCPU-hours."]}}